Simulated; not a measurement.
{"material": "amorphous SiO₂/largely crystalline HfO₂ with an oxide layer of Hg", "family": "dipole layers between amorphous silica and largely crystalline hafnia", "design": {"dopant": "Hg", "codopant": null, "share": 50}, "added_cations_1e14_per_cm2": {"Hg": 7.26}, "method": "Learned potentials made this structure. NEP89 quenched the two films, and PET-MAD relaxed them, and then, with every mass set to 25 u, melted the middle of the stack at 5000 K, held it at 3200 K for 4.5 ps, cooled it to 1400 K in 9 ps and then to 100 K, and relaxed it. r²SCAN at 500 eV (PAW, Γ point, dipole correction) then relaxed it for up to 12 steps, towards 0.12 eV/Å. Atoms tagged 0 stayed where the potentials put them, and those tagged 2 moved as one body. The undoped stacks' and crystalline oxides' values were calculated beforehand in the DFT code, with the same PAW files. A threshold shift is the vacuum step of a blank, which is the same stack with a layer of HfO₂, less this stack's.", "check_against_measurements": "This method missed its check: for six elements, differences between mean shifts were 0.32 V off, where 0.25 was allowed and predicting no change gives 0.44. That supports a large change's direction, and not its size. The other quantities are unchecked. No measured shift was compared for Hg.", "limits": "There is no silicon channel, gate metal or fixed charge, and the layer was put at the interface by hand. The potentials have no explicit long-range electrostatics. PET-MAD's energies favour large dipoles more than r²SCAN's do, so it probably exaggerates differences between layers. The slab's free faces can set its gap. The melt's height is fixed by an assumed volume for each oxide, which the added thickness mostly repeats.", "note": "This is one small glass. Its step scatters from glass to glass by 0.6 to 1.2 V, depending on the layer, so only the mean of many is a prediction. A state's shares are as the DFT code divides it among the atoms, and another division would give other shares.", "zero_of_the_shifts": "The blank only adds HfO₂ to HfO₂, which should shift nothing, yet its vacuum step lies 0.26 ± 0.05 V from that of the stack with no layer, for an unknown cause. So the zero of these shifts is unsure by about that much, and those from the blank were mostly more negative than the measured ones.", "r2SCAN": {"vacuum_step_hafnia_less_silica_eV": -1.447, "slab_gap_eV": 2.016, "highest_filled_state_shares": {"O": 0.83, "Si": 0.0, "Hf": 0.01, "Hg": 0.16}, "lowest_empty_state_shares": {"O": 0.44, "Si": 0.01, "Hf": 0.04, "Hg": 0.51}, "threshold_shift_V": -0.552, "largest_force_left_eV_per_angstrom": 1.057, "dopants": {"Hg": {"effective_coordination_number": 2.51, "oxygen_bond_angstrom": 2.058, "share_of_its_oxygens_on_Si": 0.39, "share_of_its_oxygens_on_Hf": 0.61}}, "Si_O_Si_bridges": 41, "oxygens_on_one_Si": 14, "O_O_bonds": 0}, "HSE06_on_that_structure": {"vacuum_step_hafnia_less_silica_eV": -1.536, "slab_gap_eV": 3.088}, "structure_from_the_learned_potentials": {"cell_angstrom": [10.5, 10.5, 29.0], "elements": "O O O O Si O O Si O O O Si O O Si O O Si O O O O O O O O O O Si O Si O Si O O Si O Si O O O O Si O Si O O Si O O Si Si Si O O Si O O O O O Si Si O Si Si O Si Si Si O O O O O O O O O O O Hf Hf O Hf Hf O O O O O O O O O O O O O Hf O Hf O Hf O O O Hf O O O O Hf O O O O O Hf O Hf O Hf Hf Hf Hf Hf Hf Hf Hf O O O Hf Hf O O Hf O O O Hf O Hf Hg O Hg O O Hg O Hg O O Hg Hg O Hg O Hg", "tags": "1011110101001111001100110100100110001000100101010101011100000001010010011121111122212121112221212222221212111222111122121121111121221222222211121111111111111111", "positions_angstrom": [[1.032, 2.002, 9.787], [8.316, 8.392, 5.432], [5.426, 4.481, 15.057], [7.591, 2.517, 12.149], [3.76, 2.645, 11.333], [8.625, 5.174, 14.299], [6.318, 6.711, 5.253], [4.135, 4.991, 10.933], [1.421, 1.264, 5.507], [8.178, 8.727, 9.916], [6.534, 1.057, 5.932], [5.37, 5.598, 5.945], [4.686, 9.277, 10.333], [4.527, 5.06, 9.385], [8.959, 7.579, 10.81], [0.31, 2.676, 12.127], [9.181, 1.003, 5.573], [1.27, 0.757, 8.804], [7.697, 10.379, 12.555], [9.123, 1.19, 10.615], [0.269, 9.429, 5.708], [5.67, 9.144, 5.74], [8.453, 6.57, 16.459], [3.284, 7.404, 9.15], [2.613, 5.385, 7.548], [8.152, 7.089, 12.089], [7.86, 4.992, 8.109], [8.038, 2.604, 7.29], [3.435, 6.984, 18.782], [3.978, 0.631, 5.708], [2.709, 4.539, 6.164], [9.224, 6.269, 9.906], [3.711, 7.984, 10.616], [3.137, 3.019, 6.461], [5.168, 0.045, 8.005], [8.206, 8.943, 8.332], [1.267, 9.909, 9.678], [0.126, 0.5, 6.091], [1.202, 4.577, 5.572], [2.591, 0.856, 7.877], [1.763, 9.201, 17.881], [9.595, 8.329, 7.754], [6.825, 8.054, 6.015], [2.071, 6.507, 14.304], [2.78, 1.459, 6.376], [4.128, 1.488, 10.206], [8.992, 4.563, 5.77], [8.955, 5.113, 15.919], [10.44, 6.802, 5.779], [6.553, 0.682, 10.3], [10.389, 5.257, 6.252], [1.064, 9.287, 11.176], [3.793, 6.082, 8.389], [10.401, 8.195, 11.189], [9.513, 3.703, 9.939], [7.696, 1.057, 11.449], [3.939, 5.173, 5.276], [8.042, 10.459, 7.767], [7.034, 8.044, 7.643], [0.086, 0.824, 7.703], [4.993, 6.322, 7.346], [9.786, 8.22, 6.138], [7.77, 4.099, 6.76], [3.247, 1.956, 12.668], [9.235, 4.966, 8.979], [5.125, 0.249, 9.676], [6.305, 4.276, 6.101], [5.329, 0.082, 6.382], [10.199, 2.407, 10.632], [7.97, 1.132, 6.655], [10.423, 5.112, 7.887], [2.467, 8.5, 11.481], [5.012, 8.448, 14.047], [4.112, 8.455, 18.316], [5.708, 7.05, 23.693], [1.414, 3.876, 18.686], [1.87, 6.883, 19.22], [7.06, 3.693, 20.057], [4.837, 0.01, 19.995], [0.588, 2.113, 14.946], [8.47, 1.798, 21.93], [1.75, 8.795, 23.319], [4.336, 0.046, 22.22], [4.4, 3.509, 20.164], [9.584, 3.548, 22.22], [8.474, 7.282, 18.305], [5.748, 5.293, 21.737], [2.946, 3.351, 16.077], [7.13, 8.958, 18.295], [9.206, 5.287, 18.571], [8.149, 7.044, 23.745], [2.898, 0.046, 23.743], [3.221, 5.297, 21.931], [4.573, 1.438, 17.847], [0.457, 7.048, 23.691], [0.03, 4.723, 16.16], [5.708, 3.546, 23.694], [0.5, 8.794, 21.734], [2.898, 3.546, 23.747], [1.749, 5.296, 23.319], [8.149, 0.045, 23.743], [7.002, 8.795, 23.32], [7.436, 1.476, 18.691], [1.75, 1.794, 23.319], [4.131, 5.743, 18.051], [0.498, 5.297, 21.733], [9.94, 0.126, 20.025], [1.072, 3.071, 16.69], [4.386, 6.952, 20.177], [3.221, 1.797, 21.93], [8.472, 8.795, 21.93], [8.469, 5.297, 21.929], [5.585, 5.066, 19.518], [6.808, 6.75, 19.443], [9.853, 7.207, 20.056], [8.101, 3.872, 16.536], [8.149, 3.548, 23.746], [5.748, 1.788, 21.737], [0.572, 8.939, 19.452], [0.498, 1.787, 21.735], [4.817, 2.974, 16.45], [2.556, 10.421, 14.711], [7.001, 1.794, 23.321], [5.751, 8.61, 19.567], [3.104, 0.009, 18.44], [0.399, 5.266, 19.597], [0.62, 1.757, 19.533], [8.312, 3.339, 18.459], [4.335, 3.547, 22.223], [5.716, 1.986, 19.51], [2.898, 7.046, 23.744], [5.749, 8.794, 21.736], [9.869, 3.432, 20.165], [9.586, 0.047, 22.218], [7.001, 5.296, 23.321], [3.221, 8.796, 21.93], [0.458, 3.548, 23.689], [4.336, 7.048, 22.22], [5.708, 0.047, 23.692], [0.457, 0.046, 23.691], [5.637, 1.718, 15.152], [1.626, 1.206, 13.566], [1.997, 0.119, 20.055], [9.586, 7.047, 22.218], [6.646, 7.854, 13.095], [5.025, 3.773, 11.616], [9.81, 4.002, 13.259], [5.913, 3.693, 17.981], [1.838, 1.461, 17.875], [6.548, 3.488, 13.618], [2.807, 3.986, 10.954], [8.535, 0.119, 17.201], [9.73, 8.784, 17.99], [0.829, 10.385, 12.313], [2.295, 8.446, 14.581], [8.348, 0.185, 14.598], [9.937, 2.181, 17.887], [5.236, 10.35, 14.618], [4.216, 6.574, 11.419], [3.776, 5.582, 14.666]]}, "structure_after_r2SCAN": {"cell_angstrom": [10.5, 10.5, 29.0], "elements": "O O O O Si O O Si O O O Si O O Si O O Si O O O O O O O O O O Si O Si O Si O O Si O Si O O O O Si O Si O O Si O O Si Si Si O O Si O O O O O Si Si O Si Si O Si Si Si O O O O O O O O O O O Hf Hf O Hf Hf O O O O O O O O O O O O O Hf O Hf O Hf O O O Hf O O O O Hf O O O O O Hf O Hf O Hf Hf Hf Hf Hf Hf Hf Hf O O O Hf Hf O O Hf O O O Hf O Hf Hg O Hg O O Hg O Hg O O Hg Hg O Hg O Hg", "tags": "1011110101001111001100110100100110001000100101010101011100000001010010011121111122212121112221212222221212111222111122121121111121221222222211121111111111111111", "positions_angstrom": [[1.02, 1.991, 9.806], [8.316, 8.392, 5.432], [4.558, 4.202, 14.632], [7.487, 2.408, 12.179], [3.682, 2.609, 11.301], [7.947, 5.082, 13.803], [6.318, 6.711, 5.253], [4.104, 4.947, 10.913], [1.421, 1.264, 5.507], [8.175, 8.734, 9.921], [6.534, 1.057, 5.932], [5.37, 5.598, 5.945], [4.668, 9.26, 10.342], [4.502, 5.03, 9.373], [8.972, 7.598, 10.81], [0.226, 2.73, 12.134], [9.181, 1.003, 5.573], [1.27, 0.757, 8.804], [7.581, 10.294, 12.492], [9.101, 1.163, 10.645], [0.269, 9.429, 5.708], [5.67, 9.144, 5.74], [7.499, 6.399, 15.967], [3.286, 7.394, 9.163], [2.613, 5.385, 7.548], [8.238, 7.139, 12.136], [7.86, 4.992, 8.109], [8.038, 2.604, 7.29], [2.425, 6.765, 18.236], [3.978, 0.631, 5.708], [2.709, 4.539, 6.164], [9.235, 6.262, 9.929], [3.707, 7.959, 10.63], [3.137, 3.019, 6.461], [5.168, 0.045, 8.005], [8.206, 8.943, 8.332], [1.304, 9.921, 9.698], [0.126, 0.5, 6.091], [1.202, 4.577, 5.572], [2.591, 0.856, 7.877], [0.736, 9.098, 17.272], [9.595, 8.329, 7.754], [6.825, 8.054, 6.015], [1.451, 6.674, 14.494], [2.78, 1.459, 6.376], [4.075, 1.446, 10.199], [8.992, 4.563, 5.77], [8.132, 4.988, 15.449], [10.44, 6.802, 5.779], [6.52, 0.663, 10.228], [10.389, 5.257, 6.252], [1.103, 9.301, 11.19], [3.793, 6.082, 8.389], [10.397, 8.258, 11.186], [9.491, 3.688, 9.936], [7.617, 1.019, 11.371], [3.939, 5.173, 5.276], [8.042, 10.459, 7.767], [7.034, 8.044, 7.643], [0.086, 0.824, 7.703], [4.993, 6.322, 7.346], [9.786, 8.22, 6.138], [7.77, 4.099, 6.76], [3.159, 1.905, 12.633], [9.235, 4.966, 8.979], [5.074, 0.217, 9.652], [6.305, 4.276, 6.101], [5.329, 0.082, 6.382], [10.176, 2.39, 10.614], [7.97, 1.132, 6.655], [10.423, 5.112, 7.887], [2.466, 8.465, 11.512], [4.942, 8.103, 14.124], [3.092, 8.235, 17.776], [4.692, 6.815, 23.171], [0.533, 3.863, 18.173], [0.857, 6.738, 18.686], [6.075, 3.449, 19.51], [3.833, -0.214, 19.447], [-0.238, 1.661, 14.787], [7.455, 1.564, 21.409], [0.735, 8.561, 22.798], [3.321, -0.188, 21.698], [3.423, 3.263, 19.614], [8.568, 3.314, 21.698], [7.442, 7.054, 17.833], [4.733, 5.058, 21.215], [2.053, 2.829, 15.275], [6.117, 8.743, 17.851], [8.207, 5.085, 18.035], [7.134, 6.81, 23.224], [1.882, -0.188, 23.222], [2.206, 5.062, 21.41], [3.636, 1.246, 17.347], [-0.559, 6.814, 23.17], [-0.799, 4.578, 15.699], [4.692, 3.311, 23.173], [-0.516, 8.56, 21.213], [1.882, 3.311, 23.226], [0.734, 5.061, 22.798], [7.133, -0.189, 23.222], [5.987, 8.56, 22.799], [6.463, 1.304, 18.071], [0.735, 1.559, 22.798], [3.105, 5.511, 17.511], [-0.517, 5.062, 21.211], [8.92, -0.105, 19.452], [0.289, 2.986, 16.394], [3.366, 6.711, 19.63], [2.205, 1.563, 21.409], [7.457, 8.561, 21.409], [7.454, 5.063, 21.408], [4.573, 4.843, 19.0], [5.798, 6.516, 18.922], [8.851, 7.014, 19.486], [7.241, 3.704, 15.944], [7.133, 3.313, 23.225], [4.733, 1.554, 21.216], [-0.348, 8.714, 18.903], [-0.518, 1.553, 21.214], [4.021, 2.654, 15.884], [2.29, 10.556, 14.94], [5.985, 1.56, 22.8], [4.701, 8.379, 19.08], [2.144, -0.168, 17.881], [-0.622, 5.103, 19.116], [-0.386, 1.498, 19.11], [7.347, 3.185, 17.926], [3.32, 3.313, 21.702], [4.741, 1.77, 19.025], [1.882, 6.811, 23.223], [4.733, 8.559, 21.215], [8.9, 3.229, 19.611], [8.571, -0.188, 21.696], [5.985, 5.061, 22.8], [2.205, 8.562, 21.408], [-0.558, 3.314, 23.167], [3.32, 6.814, 21.699], [4.693, -0.187, 23.171], [-0.559, -0.188, 23.17], [5.284, 1.452, 14.951], [1.521, 1.318, 13.635], [0.991, -0.206, 19.514], [8.571, 6.812, 21.696], [6.592, 7.59, 13.141], [4.987, 3.687, 11.54], [9.411, 4.059, 12.943], [4.985, 3.522, 17.417], [0.968, 1.424, 17.567], [6.242, 3.368, 13.565], [2.754, 3.975, 10.961], [7.699, -0.134, 17.156], [8.724, 8.577, 17.419], [0.918, 10.433, 12.326], [1.865, 8.581, 14.718], [8.691, 0.609, 13.969], [9.028, 2.046, 17.366], [5.08, 10.019, 14.581], [4.177, 6.524, 11.418], [3.126, 5.595, 14.458]]}, "run_times": ["melt and quench of 2 cells with the learned potential PET-MAD, 64 runs (160 atoms): 2,447 to 7,797 s each on 4 vCPUs (AMD EPYC, Intel Xeon).", "r²SCAN relaxation, 121 runs (160 atoms): 114 to 1,939 s each on 16 vCPUs (AMD EPYC, Intel Xeon).", "HSE06 single point, 3 runs (160 atoms): 553 to 1,151 s each on 16 vCPUs (AMD EPYC, Intel Xeon)."]}